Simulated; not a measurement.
{"formula": "Y2Mg3Ag", "space_group": "Pmm2", "property": "magnetic ground state among collinear orders", "method": {"name": "r²SCAN", "program": "dft", "known_error": "On metals with no moment on V to Ni or in an f shell in our tests, it told rightly whether a magnet has a net moment or is an antiferromagnet in 4 of 7, gave moments to 7 of 18 that have no magnetic order, and made weak magnets' moments several times too large. Its competing phases and elements may have used any of our builds. Put on one zero, their energies agreed within 0.13 meV per atom in nine of ten, but about one magnetic run in fifty ended in another state."}, "notes": ["The moments are spins alone, and a site's is that within a sphere whose radius is about 0.4 of its atom's shortest bond.", "A label such as Y1 counts that element's sites, in the structure's order.", "The polarisation is averaged over about 0.1 eV."], "caution": "Some of these results are doubtful; see the notes after them.", "values": {"magnetic_order": "ferromagnetic", "kind_of_order_is_decided_in_this_method": false, "net_moment_μB_per_formula_unit": 0.44, "magnetisation_T": 0.035, "site_moments_μB": {"Y1": 0.08, "Y2": 0.1}, "spin_polarisation_at_fermi_level_percent": 15, "list_of_orders": [{"order": "parallel spins", "energy_meV_per_magnetic_atom": 0}, {"order": "no moments", "energy_meV_per_magnetic_atom": 2.3}]}, "structure": {"cell": {"a": 3.418, "b": 5.028, "c": 8.711}, "sites": [["Y", "1a", 0, 0, 0], ["Y", "1b", 0, 0.5, 0.464], ["Mg", "1c", 0.5, 0, 0.3159], ["Mg", "1c", 0.5, 0, 0.6526], ["Mg", "1d", 0.5, 0.5, 0.8214], ["Ag", "1d", 0.5, 0.5, 0.1492]], "relaxed_in": "r²SCAN", "starting_structure": "a calculated one from the Alexandria database"}, "ground_state": {"method": "r²SCAN", "program": "dft", "energy_above_hull_meV_per_atom": 87}, "notes_on_the_results": {"notes": ["By their coarse meshes of k-points, the list's energies can be several meV off.", "The magnetic order is undecided, since the lowest states are too close to rank with confidence. One of them has no moments, and the values are for another. DFT often gives a metal weak moments that the real one lacks, so this one's may not be real.", "No state is clearly lower than this one, of those found from seven collinear starts. The list's distances and energies, per Y, are from rougher runs with fewer k-points, on the structure relaxed from parallel spins. With the full k-points, and relaxed only where that promised a gain, the best other state lies 1.5 meV per Y higher. One rougher run, whose opposed spins are slight within the atomic spheres, ended 0.4 meV per Y above parallel spins, and isn't counted among the other states."]}}